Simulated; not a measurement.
{"formula": "ScZnIn", "space_group": "Imm2", "property": "magnetic ground state among collinear orders", "method": {"name": "r²SCAN", "program": "dft", "known_error": "On metals with no moment on V to Ni or in an f shell in our tests, it told rightly whether a magnet has a net moment or is an antiferromagnet in 4 of 7, gave moments to 7 of 18 that have no magnetic order, and made weak magnets' moments several times too large. Its competing phases and elements may have used any of our builds. Put on one zero, their energies agreed within 0.13 meV per atom in nine of ten, but about one magnetic run in fifty ended in another state."}, "notes": ["The moments are spins alone, and a site's is that within a sphere whose radius is about 0.4 of its atom's shortest bond.", "A label such as Sc1 counts that element's sites, in the structure's order.", "The polarisation is averaged over about 0.1 eV."], "caution": "Some of these results are doubtful; see the notes after them.", "values": {"magnetic_order": "ferromagnetic", "kind_of_order_is_decided_in_this_method": false, "net_moment_μB_per_formula_unit": 0.13, "magnetisation_T": 0.025, "site_moments_μB": {"Sc1": 0.09, "Sc2": 0.07}, "spin_polarisation_at_fermi_level_percent": 17, "list_of_orders": [{"order": "parallel spins", "energy_meV_per_magnetic_atom": 0}, {"order": "no moments", "energy_meV_per_magnetic_atom": 1.6}]}, "structure": {"cell": {"a": 4.531, "b": 6.728, "c": 7.889}, "sites": [["Sc", "2a", 0, 0, 0], ["Sc", "2b", 0, 0.5, 0.0076], ["Zn", "4d", 0, 0.2048, 0.6718], ["In", "4d", 0, 0.2343, 0.3361]], "relaxed_in": "r²SCAN", "starting_structure": "a calculated one from the Open Quantum Materials Database"}, "ground_state": {"method": "r²SCAN", "program": "dft", "energy_above_hull_meV_per_atom": 42}, "notes_on_the_results": {"notes": ["By their coarse meshes of k-points, the list's energies can be several meV off.", "The crystal lies 42 meV per atom above another structure of this formula, one from OQMD in space group P6_3mc.", "The magnetic order is undecided, since the lowest states are too close to rank with confidence. The values are for one of them. DFT often gives a metal weak moments that the real one lacks, so this one's may not be real.", "No state is clearly lower than this one, of those found from seven collinear starts. The list's distances and energies, per Sc, are from rougher runs with fewer k-points, on the structure relaxed from parallel spins. With the two compared states relaxed and with the full k-points, the best other state lies 1.0 meV per Sc higher. One rougher run, whose opposed spins are slight within the atomic spheres, ended 3.2 meV per Sc above parallel spins, and isn't counted among the other states."]}}